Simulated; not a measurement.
{"material": "Ta₂B on InP(110)", "family": "metallic compounds on III–V and II–VI semiconductors", "design": {"semiconductor": "InP", "face": "(110)", "contact": "Ta2B"}, "name": "Ta₂B on InP(110)", "semiconductor": "InP", "semiconductor_face": "(110)", "contact": "Ta2B", "contact_structure": "relaxed from COD 1511330", "contact_space_group": "I4/mcm", "spin": "none, so any magnetic order is left out", "terminating_element": null, "segregated_element": null, "method": "Periodic cells of alternating semiconductor and contact, each with two interfaces and its own orientation of the contact, which takes the strain. The learned potential PET-MAD chose each cell's endings and arrangement. Our DFT code then relaxed all but the semiconductor's middle in r²SCAN (PAW, 480 eV). A barrier joins r²SCAN's Fermi level to the bulk's HSE06 band edges through the electrostatic potential in that middle, with spin–orbit coupling in the valence edge. It and the interface energy are means of the cell's two interfaces. The interface energy is against the bulk semiconductor and the strained contact, whose strain energy is the learned potential's, at the chemical potentials given, which are in the middle of any range that is left free, and against the pure element for any added atoms. That with no reservoir has each cell at the potentials that favour it least, of those that the two crystals allow. A relaxation has settled once its forces are under 0.12 eV/Å and the next step promises under 0.03 eV, or once they are under 0.35 eV/Å and two steps have gained under 0.03 eV.", "check_against_measurements": {"summary": "This method failed its comparison with measurements on such contacts. Against 47 published barriers of cleanly laid contacts on III–V crystals, nearly all pure metals and two on an antimony-covered face, it was 0.30 eV off (root mean square), and 0.19 eV too low on average. The difference between two contacts on one crystal was 0.22 eV off, which is worse than the 0.17 eV of predicting none, though the difference between two semiconductors under one metal did beat that. These compounds, the ordered alloys and interface energies are unchecked. So these values are this method's, and aren't known to be a real contact's.", "properties": {}}, "notes": ["every interface is clean and at 0 K; the search lets the outer 3 to 4 Å of each crystal mix, which for a reactive metal can take up most or all of the contact, as that may be only 11 Å thick", "the search is short and can miss the lowest arrangement, and the barriers have no image lowering or band bending", "the k-mesh is shifted to leave out the zone's centre, so states at a band's very edge aren't sampled; a negative barrier means that the Fermi level lies in the band, and its size is rough", "VASP supplied the band edges' small steps from the k-mesh to the true extrema, and the spin–orbit shift"], "caution": "Some of these results are doubtful; see the notes after them.", "electron_barrier_eV": 0.25, "hole_barrier_eV": 1.09, "hse06_band_gap_eV": 1.34, "interface_energy_J_per_m2": 1.19, "interface_energy_with_no_reservoir_J_per_m2": 1.77, "values_are": "means over the cells", "cells_without_a_result": 0, "barrier_standard_error_eV": 0.08, "barrier_standard_error_is": "from the 0.14 eV by which such a contact's cells usually scatter", "chemical_potentials_against_the_elements_eV": {"In": -0.38, "P": -0.38, "Ta": -0.44, "B": -0.88}, "cells": [{"contact_face": "(001)", "contact_strains_percent": [2.0, -3.8], "area_angstrom2": 98.6, "formula": "B30In45P52Ta72", "electron_barrier_eV": 0.35, "hole_barrier_eV": 0.98, "interface_energy_J_per_m2": 1.01, "k_mesh": [4, 2, 1], "largest_force_eV_per_angstrom": 0.103, "relaxation_settled": true, "thickest_mixed_layer_angstrom": 0.0, "contact_atoms": 102, "contact_atoms_over_3.6_angstrom_from_the_semiconductors": 69, "structure_from_the_learned_potential": {"lattice_angstrom": [[-8.349, 0.0, 0.0], [-4.174, -11.807, 0.0], [1.885, 1.352, 39.096]], "species": ["Ta", "Ta", "Ta", "Ta", "Ta", "Ta", "Ta", "Ta", "Ta", "Ta", "Ta", "Ta", "B", "B", "B", "B", "B", "B", "Ta", "Ta", "Ta", "Ta", "Ta", "Ta", "Ta", "Ta", "Ta", "Ta", "Ta", "Ta", "P", "P", "P", "P", "P", "P", "In", "In", "In", "In", "P", "P", "In", "In", "In", "In", "P", "P", "P", "In", "P", "In", "In", "In", "P", "P", "In", "In", "In", "In", "P", "P", "P", "P", "In", "In", "In", "In", "P", "P", "P", "P", "In", "In", "In", "In", "P", "P", "P", "P", "In", "In", "In", "In", "P", "P", "P", "P", "In", "In", "In", "In", "P", "P", "P", "P", "In", "In", "In", "In", "P", "P", "P", "P", "P", "P", "In", "In", "In", "P", "In", "P", "In", "In", "In", "P", "P", "In", "In", "P", "P", "P", "P", "P", "P", "P", "P", "Ta", "Ta", "Ta", "Ta", "Ta", "Ta", "Ta", "Ta", "Ta", "Ta", "Ta", "Ta", "B", "B", "B", "B", "B", "B", "Ta", "Ta", "Ta", "Ta", "Ta", "Ta", "Ta", "Ta", "Ta", "Ta", "Ta", "Ta", "B", "B", "B", "B", "B", "B", "Ta", "Ta", "Ta", "Ta", "Ta", "Ta", "Ta", "Ta", "Ta", "Ta", "Ta", "Ta", "B", "B", "B", "B", "B", "B", "Ta", "Ta", "Ta", "Ta", "Ta", "Ta", "Ta", "Ta", "Ta", "Ta", "Ta", "Ta", "B", "B", "B", "B", "B", "B"], "cartesian_positions_angstrom": [[-7.559, -1.677, -16.34], [-4.779, -1.846, -16.324], [-1.921, -0.431, -16.333], [-2.068, -3.088, -16.309], [-6.103, -4.374, -16.284], [-10.413, -10.959, -16.302], [-3.393, -5.622, -16.261], [-8.941, -5.807, -16.271], [-4.774, -9.711, -16.27], [-10.281, -8.317, -16.253], [-7.571, -9.541, -16.271], [-6.233, -7.039, -16.244], [-8.268, -3.722, -15.372], [-4.083, -3.706, -14.904], [-8.251, -11.594, -15.315], [-12.422, -11.588, -14.959], [-4.079, -7.688, -15.259], [-8.26, -7.715, -14.847], [-8.95, -1.777, -13.939], [-3.421, -1.624, -13.933], [-6.247, -3.037, -13.88], [-6.164, -0.43, -13.859], [-4.804, -5.748, -13.852], [-7.564, -5.625, -13.84], [-1.92, -4.332, -13.827], [-6.179, -11.055, -13.805], [-10.392, -7.005, -13.796], [-11.719, -9.635, -13.802], [-8.898, -9.796, -13.77], [-6.111, -8.346, -13.726], [-8.282, -7.679, -12.694], [-4.047, -7.648, -12.512], [-4.08, -3.648, -12.744], [-8.256, -3.625, -12.431], [-10.393, -10.427, -11.743], [-6.227, -10.063, -11.581], [-8.392, -0.26, -11.54], [-4.013, -0.188, -11.508], [-6.137, -5.064, -11.263], [-10.062, -5.588, -11.096], [-4.094, -7.22, -9.626], [-8.451, -7.222, -9.545], [-2.009, -3.154, -9.442], [-10.462, -8.871, -9.434], [-6.241, -8.605, -9.412], [-6.206, -3.004, -9.354], [-8.331, -1.523, -9.329], [-4.066, -1.534, -9.353], [-6.262, -10.25, -7.388], [-4.161, -5.958, -7.35], [-10.424, -10.348, -7.339], [-8.358, -5.924, -7.308], [-4.136, 0.011, -7.306], [-0.021, 0.022, -7.3], [-6.248, -4.464, -7.248], [-2.091, -4.46, -7.243], [-6.262, -2.952, -5.218], [-2.087, -2.952, -5.218], [-6.262, -8.855, -5.218], [-10.436, -8.855, -5.218], [-8.349, -7.38, -5.218], [-4.174, -7.38, -5.218], [-4.174, -1.476, -5.218], [-8.349, -1.476, -5.218], [-4.174, 0.0, -3.131], [0.0, 0.0, -3.131], [-4.174, -5.904, -3.131], [-8.349, -5.904, -3.131], [-6.262, -4.428, -3.131], [-2.087, -4.428, -3.131], [-6.262, -10.331, -3.131], [-10.436, -10.331, -3.131], [-6.262, -8.855, -1.044], [-10.436, -8.855, -1.044], [-2.087, -2.952, -1.044], [-6.262, -2.952, -1.044], [-4.174, -1.476, -1.044], [-8.349, -1.476, -1.044], [-4.174, -7.38, -1.044], [-8.349, -7.38, -1.044], [-4.174, -5.904, 1.044], [-8.349, -5.904, 1.044], [0.0, 0.0, 1.044], [-4.174, 0.0, 1.044], [-6.262, -10.331, 1.044], [-10.436, -10.331, 1.044], [-2.087, -4.428, 1.044], [-6.262, -4.428, 1.044], [-2.087, -2.952, 3.131], [-6.262, -2.952, 3.131], [-10.436, -8.855, 3.131], [-6.262, -8.855, 3.131], [-4.174, -7.38, 3.131], [-8.349, -7.38, 3.131], [-8.349, -1.476, 3.131], [-4.174, -1.476, 3.131], [0.0, 0.0, 5.218], [-4.174, 0.0, 5.218], [-8.349, -5.904, 5.218], [-4.174, -5.904, 5.218], [-2.087, -4.428, 5.218], [-6.262, -4.428, 5.218], [-10.436, -10.331, 5.218], [-6.262, -10.331, 5.218], [-4.076, -1.658, 7.125], [-8.243, -1.618, 7.165], [-6.364, -8.646, 7.227], [-10.46, -8.733, 7.262], [-1.972, -3.073, 7.348], [-8.453, -7.171, 7.433], [-6.155, -3.126, 7.451], [-4.204, -7.272, 7.54], [-4.285, -11.71, 8.958], [-4.174, -0.049, 9.014], [-9.653, -5.267, 9.073], [-6.377, -10.272, 9.249], [-10.461, -10.433, 9.261], [-4.451, -7.729, 10.217], [-5.852, -3.658, 10.298], [-3.256, -4.343, 11.055], [-0.945, -1.069, 11.055], [-8.47, -3.246, 11.109], [-4.48, -1.364, 11.156], [-10.396, -6.318, 11.428], [-6.419, -10.222, 11.572], [-10.51, -10.242, 11.489], [-6.47, -6.296, 11.449], [-4.256, -10.866, 12.858], [-2.788, -0.54, 12.876], [-11.218, -8.266, 12.878], [-4.313, -5.75, 12.902], [-8.477, -9.625, 12.941], [-5.703, -8.259, 12.932], [-7.006, -4.303, 12.973], [-8.431, -6.914, 12.951], [-9.906, -4.259, 12.974], [-4.284, -3.053, 12.991], [-5.738, -0.392, 12.996], [-8.431, -1.77, 13.185], [-2.188, -2.385, 14.392], [-6.365, -10.288, 14.062], [-6.332, -2.374, 14.1], [-10.564, -10.241, 14.404], [-10.572, -6.29, 14.124], [-6.375, -6.312, 14.454], [-4.359, -9.604, 15.377], [-8.397, -10.899, 15.382], [-7.068, -8.376, 15.395], [-9.858, -8.193, 15.392], [-1.51, -0.332, 15.414], [-4.347, -1.724, 15.424], [-8.528, -5.68, 15.409], [-2.902, -4.423, 15.434], [-4.228, -6.969, 15.409], [-5.674, -4.273, 15.441], [-7.071, -0.488, 15.46], [-8.393, -3.062, 15.504], [-6.37, -2.384, 16.936], [-6.371, -10.249, 16.925], [-10.548, -6.317, 16.933], [-6.378, -6.328, 16.376], [-2.201, -2.378, 16.397], [-10.55, -10.234, 16.355], [-5.686, -8.18, 17.868], [-9.857, -4.254, 17.89], [-5.677, -0.306, 17.872], [-4.354, -5.668, 17.882], [-8.526, -1.718, 17.902], [-8.529, -9.592, 17.862], [-8.394, -6.967, 17.876], [-4.213, -3.034, 17.89], [-4.214, -10.891, 17.866], [-7.058, -4.456, 17.892], [-2.891, -0.508, 17.875], [-11.236, -8.382, 17.863], [-6.372, -6.32, 19.397], [-2.196, -2.386, 19.387], [-10.547, -10.243, 19.372], [-6.372, -10.246, 18.83], [-10.547, -6.322, 18.844], [-6.368, -2.381, 18.843], [-1.507, -0.306, 20.332], [-9.857, -8.176, 20.349], [-5.676, -4.254, 20.354], [-4.355, -9.587, 20.329], [-8.529, -5.667, 20.356], [-4.354, -1.728, 20.341], [-8.391, -10.897, 20.327], [-4.211, -6.966, 20.355], [-8.39, -3.041, 20.347], [-7.064, -8.385, 20.344], [-2.886, -4.456, 20.359], [-7.065, -0.507, 20.332], [-6.372, -10.239, 21.839], [-10.543, -6.318, 21.855], [-6.378, -2.394, 21.828], [-2.196, -2.383, 21.29], [-10.546, -10.243, 21.282], [-6.371, -6.323, 21.298]]}, "structure_relaxed_in_r2scan": {"lattice_angstrom": [[-8.349, 0.0, 0.0], [-4.174, -11.807, 0.0], [1.888, 1.354, 39.045]], "species": ["Ta", "Ta", "Ta", "Ta", "Ta", "Ta", "Ta", "Ta", "Ta", "Ta", "Ta", "Ta", "B", "B", "B", "B", "B", "B", "Ta", "Ta", "Ta", "Ta", "Ta", "Ta", "Ta", "Ta", "Ta", "Ta", "Ta", "Ta", "P", "P", "P", "P", "P", "P", "In", "In", "In", "In", "P", "P", "In", "In", "In", "In", "P", "P", "P", "In", "P", "In", "In", "In", "P", "P", "In", "In", "In", "In", "P", "P", "P", "P", "In", "In", "In", "In", "P", "P", "P", "P", "In", "In", "In", "In", "P", "P", "P", "P", "In", "In", "In", "In", "P", "P", "P", "P", "In", "In", "In", "In", "P", "P", "P", "P", "In", "In", "In", "In", "P", "P", "P", "P", "P", "P", "In", "In", "In", "P", "In", "P", "In", "In", "In", "P", "P", "In", "In", "P", "P", "P", "P", "P", "P", "P", "P", "Ta", "Ta", "Ta", "Ta", "Ta", "Ta", "Ta", "Ta", "Ta", "Ta", "Ta", "Ta", "B", "B", "B", "B", "B", "B", "Ta", "Ta", "Ta", "Ta", "Ta", "Ta", "Ta", "Ta", "Ta", "Ta", "Ta", "Ta", "B", "B", "B", "B", "B", "B", "Ta", "Ta", "Ta", "Ta", "Ta", "Ta", "Ta", "Ta", "Ta", "Ta", "Ta", "Ta", "B", "B", "B", "B", "B", "B", "Ta", "Ta", "Ta", "Ta", "Ta", "Ta", "Ta", "Ta", "Ta", "Ta", "Ta", "Ta", "B", "B", "B", "B", "B", "B"], "cartesian_positions_angstrom": [[-7.57, -1.688, -16.281], [-4.802, -1.803, -16.279], [-1.965, -0.428, -16.3], [-2.053, -3.079, -16.258], [-6.144, -4.372, -16.227], [-10.406, -10.95, -16.247], [-3.408, -5.642, -16.221], [-8.959, -5.775, -16.224], [-4.798, -9.678, -16.225], [-10.325, -8.305, -16.201], [-7.586, -9.562, -16.229], [-6.232, -7.043, -16.194], [-8.281, -3.716, -15.297], [-4.108, -3.706, -14.944], [-8.26, -11.582, -15.224], [-12.455, -11.571, -14.95], [-4.1, -7.68, -15.152], [-8.278, -7.702, -14.838], [-8.967, -1.759, -13.906], [-3.447, -1.636, -13.892], [-6.251, -3.017, -13.818], [-6.201, -0.406, -13.815], [-4.804, -5.727, -13.787], [-7.576, -5.631, -13.805], [-1.97, -4.308, -13.795], [-6.186, -11.057, -13.765], [-10.404, -7.015, -13.752], [-11.767, -9.631, -13.731], [-8.905, -9.768, -13.737], [-6.141, -8.321, -13.656], [-8.31, -7.666, -12.62], [-4.054, -7.624, -12.37], [-4.102, -3.656, -12.656], [-8.272, -3.652, -12.377], [-10.396, -10.429, -11.686], [-6.189, -10.051, -11.547], [-8.42, -0.234, -11.521], [-4.01, -0.164, -11.494], [-6.153, -5.2, -11.176], [-10.109, -5.524, -11.071], [-4.107, -7.274, -9.702], [-8.445, -7.236, -9.56], [-2.057, -3.121, -9.431], [-10.441, -8.885, -9.431], [-6.263, -8.644, -9.363], [-6.24, -3.002, -9.391], [-8.36, -1.519, -9.341], [-4.107, -1.523, -9.367], [-6.264, -10.268, -7.36], [-4.168, -5.95, -7.372], [-10.431, -10.342, -7.332], [-8.366, -5.931, -7.326], [-4.147, 0.009, -7.311], [-0.019, 0.019, -7.306], [-6.26, -4.455, -7.27], [-2.099, -4.457, -7.247], [-6.262, -2.952, -5.218], [-2.087, -2.952, -5.218], [-6.262, -8.855, -5.218], [-10.436, -8.855, -5.218], [-8.349, -7.38, -5.218], [-4.174, -7.38, -5.218], [-4.174, -1.476, -5.218], [-8.349, -1.476, -5.218], [-4.174, 0.0, -3.131], [0.0, 0.0, -3.131], [-4.174, -5.904, -3.131], [-8.349, -5.904, -3.131], [-6.262, -4.428, -3.131], [-2.087, -4.428, -3.131], [-6.262, -10.331, -3.131], [-10.436, -10.331, -3.131], [-6.262, -8.855, -1.044], [-10.436, -8.855, -1.044], [-2.087, -2.952, -1.044], [-6.262, -2.952, -1.044], [-4.174, -1.476, -1.044], [-8.349, -1.476, -1.044], [-4.174, -7.38, -1.044], [-8.349, -7.38, -1.044], [-4.174, -5.904, 1.044], [-8.349, -5.904, 1.044], [0.0, 0.0, 1.044], [-4.174, 0.0, 1.044], [-6.262, -10.331, 1.044], [-10.436, -10.331, 1.044], [-2.087, -4.428, 1.044], [-6.262, -4.428, 1.044], [-2.087, -2.952, 3.131], [-6.262, -2.952, 3.131], [-10.436, -8.855, 3.131], [-6.262, -8.855, 3.131], [-4.174, -7.38, 3.131], [-8.349, -7.38, 3.131], [-8.349, -1.476, 3.131], [-4.174, -1.476, 3.131], [0.0, 0.0, 5.218], [-4.174, 0.0, 5.218], [-8.349, -5.904, 5.218], [-4.174, -5.904, 5.218], [-2.087, -4.428, 5.218], [-6.262, -4.428, 5.218], [-10.436, -10.331, 5.218], [-6.262, -10.331, 5.218], [-4.056, -1.655, 7.156], [-8.252, -1.611, 7.194], [-6.302, -8.648, 7.23], [-10.478, -8.734, 7.254], [-1.954, -3.114, 7.378], [-8.429, -7.21, 7.411], [-6.144, -3.108, 7.442], [-4.18, -7.22, 7.518], [-4.297, -11.703, 8.993], [-4.198, -0.041, 9.046], [-9.639, -5.376, 9.007], [-6.38, -10.263, 9.264], [-10.476, -10.42, 9.286], [-4.427, -7.839, 10.227], [-5.855, -3.864, 10.241], [-3.195, -4.294, 11.107], [-0.956, -1.018, 11.122], [-8.462, -3.231, 11.161], [-4.392, -1.379, 11.198], [-10.392, -6.335, 11.389], [-6.43, -10.182, 11.57], [-10.52, -10.249, 11.528], [-6.497, -6.321, 11.455], [-4.278, -10.846, 12.91], [-2.791, -0.471, 12.943], [-11.224, -8.268, 12.924], [-4.322, -5.719, 12.956], [-8.484, -9.623, 13.001], [-5.713, -8.248, 12.998], [-7.002, -4.276, 13.016], [-8.465, -6.912, 13.023], [-9.915, -4.302, 13.04], [-4.281, -3.015, 13.053], [-5.738, -0.412, 13.045], [-8.463, -1.767, 13.235], [-2.215, -2.374, 14.341], [-6.364, -10.262, 14.131], [-6.348, -2.365, 14.183], [-10.576, -10.23, 14.368], [-10.597, -6.284, 14.179], [-6.385, -6.292, 14.459], [-4.338, -9.604, 15.417], [-8.438, -10.884, 15.434], [-7.092, -8.338, 15.44], [-9.867, -8.208, 15.43], [-1.531, -0.351, 15.467], [-4.346, -1.722, 15.488], [-8.513, -5.656, 15.437], [-2.918, -4.388, 15.485], [-4.269, -6.961, 15.439], [-5.691, -4.288, 15.481], [-7.077, -0.443, 15.498], [-8.441, -3.04, 15.561], [-6.379, -2.373, 16.89], [-6.389, -10.236, 16.876], [-10.561, -6.311, 16.867], [-6.391, -6.314, 16.453], [-2.218, -2.369, 16.527], [-10.554, -10.223, 16.462], [-5.696, -8.203, 17.889], [-9.864, -4.288, 17.919], [-5.692, -0.332, 17.905], [-4.335, -5.662, 17.899], [-8.511, -1.711, 17.925], [-8.511, -9.584, 17.896], [-8.434, -6.953, 17.89], [-4.258, -3.02, 17.914], [-4.257, -10.875, 17.904], [-7.073, -4.409, 17.922], [-2.912, -0.452, 17.915], [-11.251, -8.336, 17.892], [-6.383, -6.31, 19.338], [-2.208, -2.375, 19.328], [-10.562, -10.234, 19.327], [-6.385, -10.232, 18.926], [-10.561, -6.315, 18.929], [-6.383, -2.372, 18.944], [-1.521, -0.335, 20.344], [-9.867, -8.204, 20.355], [-5.692, -4.283, 20.371], [-4.334, -9.582, 20.338], [-8.515, -5.679, 20.366], [-4.33, -1.728, 20.356], [-8.434, -10.879, 20.335], [-4.254, -6.94, 20.366], [-8.436, -3.03, 20.358], [-7.077, -8.334, 20.349], [-2.903, -4.407, 20.362], [-7.077, -0.461, 20.349], [-6.389, -10.227, 21.785], [-10.563, -6.308, 21.818], [-6.384, -2.379, 21.809], [-2.214, -2.375, 21.398], [-10.557, -10.231, 21.369], [-6.383, -6.313, 21.383]]}}, {"contact_face": "(110)", "contact_strains_percent": [0.8, -1.8], "area_angstrom2": 98.6, "formula": "B30In44P48Ta71", "electron_barrier_eV": 0.23, "hole_barrier_eV": 1.1, "interface_energy_J_per_m2": 1.21, "rough_electron_barriers_at_the_semiconductors_upper_and_lower_faces_from_the_field_in_its_middle_eV": [0.37, 0.1], "depth_of_the_deepest_atom_whose_bonding_differs_from_the_bulks_angstrom": 4.3, "k_mesh": [4, 2, 1], "largest_force_eV_per_angstrom": 0.097, "relaxation_settled": true, "thickest_mixed_layer_angstrom": 0.6, "contact_atoms": 101, "contact_atoms_over_3.6_angstrom_from_the_semiconductors": 64, "structure_from_the_learned_potential": {"lattice_angstrom": [[-8.349, 0.0, 0.0], [-4.174, -11.807, 0.0], [2.033, 3.784, 37.928]], "species": ["Ta", "Ta", "Ta", "Ta", "Ta", "B", "B", "B", "B", "B", "B", "B", "B", "B", "B", "Ta", "Ta", "Ta", "Ta", "Ta", "P", "P", "Ta", "Ta", "Ta", "Ta", "Ta", "Ta", "Ta", "Ta", "P", "P", "P", "P", "In", "In", "P", "In", "P", "In", "In", "In", "P", "In", "P", "In", "In", "In", "P", "P", "In", "In", "In", "In", "P", "P", "P", "P", "In", "In", "In", "In", "P", "P", "P", "P", "In", "In", "In", "In", "P", "P", "P", "P", "In", "In", "In", "In", "P", "P", "P", "P", "In", "In", "In", "In", "P", "P", "P", "P", "In", "In", "In", "In", "P", "P", "P", "P", "In", "In", "P", "P", "P", "In", "P", "In", "In", "In", "In", "P", "P", "P", "In", "P", "P", "P", "P", "P", "In", "Ta", "Ta", "In", "Ta", "Ta", "Ta", "Ta", "Ta", "Ta", "Ta", "Ta", "Ta", "Ta", "Ta", "Ta", "Ta", "Ta", "Ta", "Ta", "B", "B", "B", "B", "B", "B", "B", "B", "B", "B", "Ta", "Ta", "Ta", "Ta", "Ta", "Ta", "Ta", "Ta", "Ta", "Ta", "Ta", "Ta", "Ta", "Ta", "Ta", "Ta", "Ta", "Ta", "Ta", "Ta", "B", "B", "B", "B", "B", "B", "B", "B", "B", "B", "Ta", "Ta", "Ta", "Ta", "Ta", "Ta", "Ta", "Ta", "Ta", "Ta", "Ta", "Ta", "Ta", "Ta", "Ta"], "cartesian_positions_angstrom": [[-8.378, -3.228, -14.958], [-4.161, -10.332, -14.932], [-4.193, -5.622, -14.901], [-8.394, -7.954, -14.884], [-4.224, -0.886, -14.863], [-4.516, -7.891, -14.378], [-1.989, -4.636, -14.361], [-8.591, -5.603, -14.348], [-6.079, -11.704, -14.27], [-10.251, -9.317, -14.225], [-8.619, -0.827, -14.235], [-6.082, -6.976, -14.242], [-4.498, -3.2, -14.199], [-6.136, -2.234, -14.191], [-8.644, -10.277, -14.178], [-6.377, -9.264, -13.689], [-6.367, -4.531, -13.528], [-2.178, -2.208, -13.481], [-10.534, -6.958, -13.405], [-10.524, -11.666, -13.33], [-9.143, -4.549, -12.704], [-11.447, -9.291, -12.494], [-3.482, -4.574, -12.384], [-7.568, -11.604, -12.359], [-7.89, -2.235, -12.359], [-4.821, -11.314, -12.308], [-7.631, -6.742, -12.277], [-4.793, -7.219, -12.146], [-5.019, -2.228, -12.094], [-8.976, -9.202, -12.068], [-6.48, -9.496, -11.258], [-5.749, -5.103, -11.202], [-1.79, -1.468, -11.107], [-9.493, -11.573, -10.886], [-2.237, -5.675, -10.119], [-7.65, -0.63, -9.903], [-8.464, -7.268, -9.839], [-6.279, -3.203, -9.538], [-4.128, -7.534, -9.478], [-10.44, -9.164, -9.438], [-3.368, -2.341, -9.246], [-6.358, -8.624, -8.88], [-2.214, -4.278, -7.508], [-4.051, -0.218, -7.445], [-6.325, -4.456, -7.336], [-4.208, -5.929, -7.343], [-8.475, -5.857, -7.327], [-12.351, -11.772, -7.258], [-10.207, -10.368, -7.223], [-6.201, -10.442, -7.176], [-6.262, -2.952, -5.218], [-2.087, -2.952, -5.218], [-6.262, -8.855, -5.218], [-10.436, -8.855, -5.218], [-8.349, -7.38, -5.218], [-4.174, -7.38, -5.218], [-4.174, -1.476, -5.218], [-8.349, -1.476, -5.218], [-4.174, 0.0, -3.131], [0.0, 0.0, -3.131], [-4.174, -5.904, -3.131], [-8.349, -5.904, -3.131], [-6.262, -4.428, -3.131], [-2.087, -4.428, -3.131], [-6.262, -10.331, -3.131], [-10.436, -10.331, -3.131], [-6.262, -8.855, -1.044], [-10.436, -8.855, -1.044], [-2.087, -2.952, -1.044], [-6.262, -2.952, -1.044], [-4.174, -1.476, -1.044], [-8.349, -1.476, -1.044], [-4.174, -7.38, -1.044], [-8.349, -7.38, -1.044], [-4.174, -5.904, 1.044], [-8.349, -5.904, 1.044], [0.0, 0.0, 1.044], [-4.174, 0.0, 1.044], [-6.262, -10.331, 1.044], [-10.436, -10.331, 1.044], [-2.087, -4.428, 1.044], [-6.262, -4.428, 1.044], [-2.087, -2.952, 3.131], [-6.262, -2.952, 3.131], [-10.436, -8.855, 3.131], [-6.262, -8.855, 3.131], [-4.174, -7.38, 3.131], [-8.349, -7.38, 3.131], [-8.349, -1.476, 3.131], [-4.174, -1.476, 3.131], [0.0, 0.0, 5.218], [-4.174, 0.0, 5.218], [-8.349, -5.904, 5.218], [-4.174, -5.904, 5.218], [-2.087, -4.428, 5.218], [-6.262, -4.428, 5.218], [-10.436, -10.331, 5.218], [-6.262, -10.331, 5.218], [-6.302, -8.67, 7.192], [-10.524, -8.723, 7.211], [-8.305, -1.575, 7.23], [-4.015, -1.641, 7.264], [-8.441, -7.31, 7.319], [-6.175, -3.016, 7.375], [-4.219, -7.242, 7.416], [-1.91, -3.3, 7.543], [-4.276, -11.665, 9.024], [-8.236, -11.643, 9.011], [-8.939, -5.485, 9.152], [-6.247, -10.099, 9.286], [-10.463, -10.303, 9.366], [-6.436, -4.616, 9.386], [-4.452, -6.259, 9.909], [-10.775, -8.978, 11.23], [-8.28, -7.281, 11.294], [-2.272, -4.205, 11.321], [-4.252, -0.755, 11.381], [-8.454, -0.826, 11.395], [-6.349, -9.212, 11.756], [-10.619, -6.603, 11.834], [-10.546, -11.34, 11.889], [-6.423, -4.101, 11.88], [-2.199, -1.908, 12.004], [-9.172, -8.968, 13.288], [-3.615, -8.99, 13.499], [-4.944, -6.576, 13.391], [-7.766, -6.584, 13.553], [-3.596, -4.247, 13.574], [-5.0, -1.886, 13.47], [-9.183, -4.24, 13.462], [-7.787, -11.346, 13.563], [-5.004, -11.353, 13.477], [-7.774, -1.902, 13.586], [-6.415, -9.011, 14.641], [-6.409, -4.3, 14.69], [-10.588, -6.672, 14.688], [-10.604, -11.398, 14.704], [-2.252, -1.945, 14.761], [-8.674, -10.03, 15.423], [-4.495, -7.678, 15.431], [-8.665, -5.324, 15.484], [-4.492, -2.967, 15.496], [-8.666, -0.605, 15.501], [-6.206, -11.42, 15.496], [-10.35, -9.07, 15.416], [-6.158, -6.71, 15.438], [-2.016, -4.355, 15.492], [-6.199, -1.994, 15.501], [-4.279, -0.645, 16.164], [-4.271, -10.081, 16.137], [-8.426, -7.749, 16.125], [-4.267, -5.38, 16.148], [-8.428, -3.028, 16.17], [-1.533, -0.735, 17.541], [-9.872, -10.173, 17.504], [-5.696, -7.821, 17.506], [-9.873, -5.47, 17.529], [-5.706, -3.105, 17.532], [-7.092, -10.158, 17.516], [-2.914, -7.805, 17.51], [-7.092, -5.456, 17.512], [-2.92, -3.086, 17.546], [-7.095, -0.714, 17.534], [-4.268, -10.094, 18.898], [-8.431, -7.739, 18.899], [-4.265, -5.379, 18.899], [-8.436, -3.015, 18.912], [-4.264, -0.644, 18.907], [-6.183, -11.429, 19.597], [-10.341, -9.074, 19.587], [-6.182, -6.72, 19.586], [-1.992, -4.357, 19.592], [-6.174, -1.992, 19.586], [-8.681, -0.586, 19.597], [-8.678, -10.034, 19.594], [-4.498, -7.684, 19.588], [-8.667, -5.324, 19.599], [-4.507, -2.947, 19.587], [-2.255, -1.947, 20.269], [-10.604, -11.393, 20.257], [-6.426, -9.031, 20.279], [-10.595, -6.673, 20.264], [-6.422, -4.317, 20.27], [-7.78, -1.907, 21.55], [-7.779, -11.333, 21.597], [-3.589, -8.982, 21.57], [-7.769, -6.62, 21.606], [-3.609, -4.247, 21.528], [-5.011, -11.329, 21.716], [-9.165, -8.963, 21.732], [-4.998, -6.619, 21.698], [-9.164, -4.252, 21.724], [-4.998, -1.881, 21.694]]}, "structure_relaxed_in_r2scan": {"lattice_angstrom": [[-8.349, 0.0, 0.0], [-4.174, -11.807, 0.0], [2.114, 3.743, 37.952]], "species": ["Ta", "Ta", "Ta", "Ta", "Ta", "B", "B", "B", "B", "B", "B", "B", "B", "B", "B", "Ta", "Ta", "Ta", "Ta", "Ta", "P", "P", "Ta", "Ta", "Ta", "Ta", "Ta", "Ta", "Ta", "Ta", "P", "P", "P", "P", "In", "In", "P", "In", "P", "In", "In", "In", "P", "In", "P", "In", "In", "In", "P", "P", "In", "In", "In", "In", "P", "P", "P", "P", "In", "In", "In", "In", "P", "P", "P", "P", "In", "In", "In", "In", "P", "P", "P", "P", "In", "In", "In", "In", "P", "P", "P", "P", "In", "In", "In", "In", "P", "P", "P", "P", "In", "In", "In", "In", "P", "P", "P", "P", "In", "In", "P", "P", "P", "In", "P", "In", "In", "In", "In", "P", "P", "P", "In", "P", "P", "P", "P", "P", "In", "Ta", "Ta", "In", "Ta", "Ta", "Ta", "Ta", "Ta", "Ta", "Ta", "Ta", "Ta", "Ta", "Ta", "Ta", "Ta", "Ta", "Ta", "Ta", "B", "B", "B", "B", "B", "B", "B", "B", "B", "B", "Ta", "Ta", "Ta", "Ta", "Ta", "Ta", "Ta", "Ta", "Ta", "Ta", "Ta", "Ta", "Ta", "Ta", "Ta", "Ta", "Ta", "Ta", "Ta", "Ta", "B", "B", "B", "B", "B", "B", "B", "B", "B", "B", "Ta", "Ta", "Ta", "Ta", "Ta", "Ta", "Ta", "Ta", "Ta", "Ta", "Ta", "Ta", "Ta", "Ta", "Ta"], "cartesian_positions_angstrom": [[-8.394, -3.324, -15.033], [-4.212, -10.432, -15.006], [-4.214, -5.742, -15.0], [-8.4, -8.071, -14.96], [-4.265, -1.009, -14.937], [-4.511, -8.008, -14.449], [-2.019, -4.715, -14.443], [-8.584, -5.709, -14.44], [-6.125, -11.792, -14.347], [-10.27, -9.423, -14.322], [-8.592, -0.943, -14.308], [-6.119, -7.058, -14.338], [-4.49, -3.324, -14.276], [-6.2, -2.34, -14.268], [-8.645, -10.399, -14.28], [-6.396, -9.341, -13.746], [-6.386, -4.655, -13.643], [-2.203, -2.299, -13.602], [-10.576, -7.076, -13.51], [-10.563, -11.77, -13.432], [-9.146, -4.689, -12.731], [-11.466, -9.393, -12.491], [-3.482, -4.7, -12.447], [-7.608, -11.709, -12.452], [-7.924, -2.377, -12.409], [-4.854, -11.423, -12.37], [-7.663, -6.843, -12.372], [-4.786, -7.253, -12.24], [-5.062, -2.336, -12.184], [-9.015, -9.299, -12.132], [-6.524, -9.683, -11.297], [-5.778, -5.123, -11.295], [-1.845, -1.647, -11.206], [-9.535, -11.673, -10.919], [-2.184, -5.463, -10.037], [-7.782, -0.731, -9.953], [-8.552, -7.334, -9.978], [-6.409, -3.293, -9.617], [-4.135, -7.497, -9.542], [-10.508, -9.175, -9.507], [-3.753, -1.845, -9.461], [-6.378, -8.603, -9.029], [-2.174, -4.313, -7.506], [-4.101, -0.068, -7.352], [-6.292, -4.473, -7.35], [-4.165, -5.952, -7.344], [-8.476, -5.783, -7.192], [-12.425, -11.79, -7.317], [-10.31, -10.332, -7.248], [-6.23, -10.352, -7.22], [-6.262, -2.952, -5.218], [-2.087, -2.952, -5.218], [-6.262, -8.855, -5.218], [-10.436, -8.855, -5.218], [-8.349, -7.38, -5.218], [-4.174, -7.38, -5.218], [-4.174, -1.476, -5.218], [-8.349, -1.476, -5.218], [-4.174, 0.0, -3.131], [0.0, 0.0, -3.131], [-4.174, -5.904, -3.131], [-8.349, -5.904, -3.131], [-6.262, -4.428, -3.131], [-2.087, -4.428, -3.131], [-6.262, -10.331, -3.131], [-10.436, -10.331, -3.131], [-6.262, -8.855, -1.044], [-10.436, -8.855, -1.044], [-2.087, -2.952, -1.044], [-6.262, -2.952, -1.044], [-4.174, -1.476, -1.044], [-8.349, -1.476, -1.044], [-4.174, -7.38, -1.044], [-8.349, -7.38, -1.044], [-4.174, -5.904, 1.044], [-8.349, -5.904, 1.044], [0.0, 0.0, 1.044], [-4.174, 0.0, 1.044], [-6.262, -10.331, 1.044], [-10.436, -10.331, 1.044], [-2.087, -4.428, 1.044], [-6.262, -4.428, 1.044], [-2.087, -2.952, 3.131], [-6.262, -2.952, 3.131], [-10.436, -8.855, 3.131], [-6.262, -8.855, 3.131], [-4.174, -7.38, 3.131], [-8.349, -7.38, 3.131], [-8.349, -1.476, 3.131], [-4.174, -1.476, 3.131], [0.0, 0.0, 5.218], [-4.174, 0.0, 5.218], [-8.349, -5.904, 5.218], [-4.174, -5.904, 5.218], [-2.087, -4.428, 5.218], [-6.262, -4.428, 5.218], [-10.436, -10.331, 5.218], [-6.262, -10.331, 5.218], [-6.321, -8.691, 7.221], [-10.518, -8.716, 7.188], [-8.277, -1.528, 7.253], [-4.015, -1.61, 7.276], [-8.452, -7.293, 7.335], [-6.168, -3.02, 7.424], [-4.224, -7.272, 7.391], [-1.912, -3.226, 7.511], [-4.264, -11.613, 9.06], [-8.169, -11.674, 9.094], [-8.983, -5.371, 9.069], [-6.234, -10.07, 9.369], [-10.381, -10.312, 9.342], [-6.452, -4.677, 9.406], [-4.475, -6.346, 9.908], [-10.482, -9.103, 11.237], [-8.517, -7.661, 11.146], [-2.065, -4.372, 11.307], [-4.303, -1.044, 11.35], [-8.457, -0.959, 11.348], [-6.245, -9.156, 11.812], [-10.765, -6.731, 11.883], [-10.546, -11.556, 11.866], [-6.433, -4.364, 11.903], [-2.168, -2.088, 12.01], [-9.101, -9.112, 13.446], [-3.516, -9.123, 13.387], [-4.907, -6.76, 13.469], [-7.743, -6.779, 13.395], [-3.542, -4.394, 13.44], [-4.96, -2.03, 13.552], [-9.143, -4.387, 13.547], [-7.74, -11.504, 13.428], [-4.926, -11.493, 13.514], [-7.728, -2.054, 13.475], [-6.31, -9.082, 14.663], [-6.3, -4.362, 14.703], [-10.471, -6.702, 14.7], [-10.475, -11.455, 14.688], [-2.12, -1.971, 14.746], [-8.257, -10.38, 15.441], [-4.071, -8.015, 15.434], [-8.232, -5.68, 15.454], [-4.068, -3.302, 15.478], [-8.242, -0.939, 15.487], [-6.505, -11.376, 15.448], [-10.656, -9.032, 15.434], [-6.477, -6.676, 15.431], [-2.341, -4.302, 15.48], [-6.492, -1.939, 15.49], [-4.271, -0.893, 16.153], [-4.272, -10.336, 16.113], [-8.425, -7.991, 16.126], [-4.28, -5.629, 16.123], [-8.43, -3.274, 16.139], [-1.459, -0.857, 17.438], [-9.809, -10.295, 17.434], [-5.634, -7.945, 17.43], [-9.802, -5.587, 17.437], [-5.63, -3.22, 17.438], [-7.029, -10.292, 17.536], [-2.849, -7.939, 17.529], [-7.019, -5.58, 17.531], [-2.848, -3.216, 17.562], [-7.022, -0.847, 17.552], [-4.216, -10.25, 18.857], [-8.386, -7.895, 18.861], [-4.216, -5.541, 18.853], [-8.388, -3.18, 18.86], [-4.217, -0.804, 18.866], [-6.156, -11.574, 19.538], [-10.321, -9.209, 19.54], [-6.156, -6.856, 19.537], [-1.965, -4.493, 19.539], [-6.149, -2.133, 19.532], [-8.596, -0.761, 19.537], [-8.594, -10.2, 19.544], [-4.414, -7.848, 19.536], [-8.579, -5.493, 19.538], [-4.423, -3.116, 19.531], [-2.182, -2.082, 20.217], [-10.534, -11.523, 20.212], [-6.359, -9.168, 20.23], [-10.523, -6.794, 20.22], [-6.35, -4.449, 20.223], [-7.719, -2.05, 21.508], [-7.714, -11.475, 21.546], [-3.54, -9.119, 21.531], [-7.711, -6.772, 21.554], [-3.549, -4.391, 21.488], [-4.953, -11.475, 21.636], [-9.111, -9.11, 21.666], [-4.946, -6.771, 21.642], [-9.095, -4.4, 21.65], [-4.934, -2.03, 21.613]]}}, {"contact_face": "(110)", "contact_strains_percent": [2.0, -2.9], "area_angstrom2": 98.6, "formula": "B30In44P47Ta73", "electron_barrier_eV": 0.16, "hole_barrier_eV": 1.17, "interface_energy_J_per_m2": 1.37, "k_mesh": [4, 2, 1], "largest_force_eV_per_angstrom": 0.094, "relaxation_settled": true, "thickest_mixed_layer_angstrom": 0.1, "contact_atoms": 103, "contact_atoms_over_3.6_angstrom_from_the_semiconductors": 72, "structure_from_the_learned_potential": {"lattice_angstrom": [[-8.349, 0.0, 0.0], [-4.174, -11.807, 0.0], [0.093, -0.782, 37.809]], "species": ["Ta", "Ta", "Ta", "Ta", "Ta", "B", "B", "B", "B", "B", "B", "B", "B", "B", "B", "Ta", "Ta", "Ta", "Ta", "Ta", "Ta", "Ta", "Ta", "Ta", "Ta", "Ta", "Ta", "Ta", "Ta", "Ta", "P", "P", "P", "In", "In", "In", "P", "P", "P", "P", "In", "In", "P", "P", "In", "P", "In", "In", "In", "P", "In", "In", "In", "In", "P", "P", "P", "P", "In", "In", "In", "In", "P", "P", "P", "P", "In", "In", "In", "In", "P", "P", "P", "P", "In", "In", "In", "In", "P", "P", "P", "P", "In", "In", "In", "In", "P", "P", "P", "P", "In", "In", "In", "In", "P", "P", "P", "P", "In", "P", "P", "P", "In", "In", "P", "In", "In", "In", "In", "P", "In", "P", "P", "In", "P", "P", "P", "P", "P", "In", "Ta", "Ta", "In", "Ta", "Ta", "Ta", "Ta", "Ta", "Ta", "Ta", "Ta", "Ta", "Ta", "Ta", "Ta", "Ta", "Ta", "Ta", "Ta", "B", "B", "B", "B", "B", "B", "B", "B", "B", "B", "Ta", "Ta", "Ta", "Ta", "Ta", "Ta", "Ta", "Ta", "Ta", "Ta", "Ta", "Ta", "Ta", "Ta", "Ta", "Ta", "Ta", "Ta", "Ta", "Ta", "B", "B", "B", "B", "B", "B", "B", "B", "B", "B", "Ta", "Ta", "Ta", "Ta", "Ta", "Ta", "Ta", "Ta", "Ta", "Ta", "Ta", "Ta", "Ta", "Ta", "Ta"], "cartesian_positions_angstrom": [[-6.315, -10.306, -14.569], [-10.474, -7.979, -14.509], [-6.273, -0.899, -14.491], [-2.089, -3.257, -14.482], [-6.309, -5.594, -14.469], [-8.459, -11.285, -13.869], [-4.28, -8.871, -13.874], [-4.238, -11.772, -13.863], [-8.477, -9.363, -13.864], [-4.279, -7.013, -13.834], [-4.247, -4.205, -13.802], [-4.239, -2.337, -13.802], [-8.405, -1.818, -13.785], [-8.46, -6.554, -13.771], [-8.452, -4.652, -13.765], [-2.218, -0.897, -13.127], [-2.273, -5.629, -13.084], [-6.425, -7.936, -13.046], [-10.602, -10.325, -13.028], [-6.358, -3.251, -12.972], [-5.049, -10.308, -12.146], [-7.731, -10.305, -11.916], [-4.893, -0.951, -11.926], [-4.968, -5.615, -11.866], [-9.076, -3.162, -11.856], [-9.188, -8.004, -11.854], [-3.585, -7.984, -11.778], [-3.474, -3.288, -11.74], [-7.65, -0.764, -11.736], [-7.791, -5.626, -11.704], [-1.869, -5.167, -10.702], [-9.684, -10.812, -10.554], [-11.725, -10.202, -10.446], [-2.127, -0.397, -10.269], [-6.302, -3.651, -9.924], [-6.248, -8.878, -9.693], [-4.575, -6.895, -9.649], [-8.151, -7.138, -9.604], [-4.32, -1.875, -9.527], [-8.282, -1.724, -9.428], [-2.087, -3.181, -9.03], [-10.573, -8.145, -9.037], [-6.225, -10.281, -7.396], [-6.304, -4.345, -7.374], [-4.15, -0.01, -7.381], [-10.39, -10.22, -7.357], [-12.48, -11.77, -7.323], [-8.272, -5.933, -7.295], [-4.298, -5.888, -7.272], [-2.096, -4.621, -7.072], [-6.262, -2.952, -5.218], [-2.087, -2.952, -5.218], [-6.262, -8.855, -5.218], [-10.436, -8.855, -5.218], [-8.349, -7.38, -5.218], [-4.174, -7.38, -5.218], [-4.174, -1.476, -5.218], [-8.349, -1.476, -5.218], [-4.174, 0.0, -3.131], [0.0, 0.0, -3.131], [-4.174, -5.904, -3.131], [-8.349, -5.904, -3.131], [-6.262, -4.428, -3.131], [-2.087, -4.428, -3.131], [-6.262, -10.331, -3.131], [-10.436, -10.331, -3.131], [-6.262, -8.855, -1.044], [-10.436, -8.855, -1.044], [-2.087, -2.952, -1.044], [-6.262, -2.952, -1.044], [-4.174, -1.476, -1.044], [-8.349, -1.476, -1.044], [-4.174, -7.38, -1.044], [-8.349, -7.38, -1.044], [-4.174, -5.904, 1.044], [-8.349, -5.904, 1.044], [0.0, 0.0, 1.044], [-4.174, 0.0, 1.044], [-6.262, -10.331, 1.044], [-10.436, -10.331, 1.044], [-2.087, -4.428, 1.044], [-6.262, -4.428, 1.044], [-2.087, -2.952, 3.131], [-6.262, -2.952, 3.131], [-10.436, -8.855, 3.131], [-6.262, -8.855, 3.131], [-4.174, -7.38, 3.131], [-8.349, -7.38, 3.131], [-8.349, -1.476, 3.131], [-4.174, -1.476, 3.131], [0.0, 0.0, 5.218], [-4.174, 0.0, 5.218], [-8.349, -5.904, 5.218], [-4.174, -5.904, 5.218], [-2.087, -4.428, 5.218], [-6.262, -4.428, 5.218], [-10.436, -10.331, 5.218], [-6.262, -10.331, 5.218], [-10.443, -8.847, 7.254], [-8.403, -1.492, 7.293], [-8.366, -7.432, 7.272], [-4.127, -1.489, 7.296], [-6.273, -8.88, 7.35], [-2.094, -3.057, 7.405], [-4.174, -7.432, 7.279], [-6.263, -2.871, 7.243], [-4.203, -11.627, 9.178], [-8.319, -11.645, 9.207], [-4.039, -6.159, 9.469], [-10.432, -10.237, 9.369], [-8.516, -6.186, 9.475], [-2.09, -4.508, 9.605], [-6.264, -10.2, 9.595], [-6.29, -4.587, 9.343], [-4.079, -7.445, 11.678], [-8.414, -0.555, 11.67], [-4.105, -0.642, 11.682], [-8.411, -7.523, 11.65], [-6.363, -3.875, 11.738], [-10.495, -9.348, 11.838], [-6.273, -6.309, 12.029], [-6.289, -11.009, 12.149], [-2.12, -4.007, 12.208], [-6.289, -1.561, 12.323], [-4.929, -8.762, 13.667], [-7.63, -8.759, 13.765], [-11.844, -11.122, 13.854], [-3.48, -6.358, 13.86], [-9.04, -11.12, 13.748], [-0.724, -1.682, 13.784], [-9.08, -6.354, 13.75], [-3.468, -1.679, 13.889], [-7.664, -4.038, 13.901], [-4.893, -4.033, 13.783], [-10.399, -8.747, 14.958], [-6.208, -6.389, 14.967], [-6.21, -11.131, 15.006], [-2.047, -4.03, 15.021], [-6.192, -1.67, 15.067], [-8.344, -0.719, 15.808], [-4.173, -3.08, 15.812], [-8.35, -5.441, 15.794], [-4.185, -7.805, 15.745], [-8.344, -10.142, 15.771], [-8.346, -2.63, 15.814], [-4.174, -4.987, 15.808], [-8.351, -7.358, 15.759], [-4.18, -9.698, 15.75], [-4.179, -0.259, 15.797], [-2.151, -1.679, 16.49], [-6.328, -4.05, 16.483], [-10.498, -6.405, 16.461], [-6.328, -8.751, 16.43], [-10.502, -11.083, 16.458], [-9.049, -4.037, 17.777], [-4.884, -6.399, 17.755], [-9.058, -8.746, 17.746], [-4.883, -11.107, 17.754], [-4.884, -1.668, 17.776], [-7.65, -1.669, 17.918], [-3.475, -4.035, 17.91], [-7.65, -6.397, 17.889], [-3.479, -8.749, 17.869], [-7.653, -11.106, 17.894], [-6.205, -4.035, 19.21], [-10.382, -6.389, 19.197], [-6.211, -8.744, 19.185], [-10.381, -11.109, 19.19], [-2.029, -1.673, 19.208], [-8.345, -3.094, 19.902], [-4.18, -5.448, 19.886], [-8.356, -7.798, 19.88], [-4.178, -10.162, 19.875], [-4.177, -0.724, 19.886], [-8.347, -4.987, 19.902], [-4.18, -7.34, 19.879], [-8.356, -9.692, 19.877], [-8.352, -0.249, 19.882], [-4.177, -2.622, 19.892], [-2.146, -4.036, 20.579], [-6.324, -6.392, 20.581], [-10.503, -8.747, 20.559], [-6.327, -11.106, 20.552], [-6.322, -1.668, 20.576], [-9.056, -6.388, 21.896], [-4.894, -8.736, 21.85], [-9.066, -11.109, 21.85], [-0.694, -1.678, 21.868], [-4.874, -4.036, 21.889], [-7.64, -4.036, 22.036], [-3.477, -6.391, 22.006], [-7.661, -8.736, 22.006], [-11.833, -11.105, 22.006], [-3.474, -1.676, 22.006]]}, "structure_relaxed_in_r2scan": {"lattice_angstrom": [[-8.349, 0.0, 0.0], [-4.174, -11.807, 0.0], [0.096, -0.783, 37.802]], "species": ["Ta", "Ta", "Ta", "Ta", "Ta", "B", "B", "B", "B", "B", "B", "B", "B", "B", "B", "Ta", "Ta", "Ta", "Ta", "Ta", "Ta", "Ta", "Ta", "Ta", "Ta", "Ta", "Ta", "Ta", "Ta", "Ta", "P", "P", "P", "In", "In", "In", "P", "P", "P", "P", "In", "In", "P", "P", "In", "P", "In", "In", "In", "P", "In", "In", "In", "In", "P", "P", "P", "P", "In", "In", "In", "In", "P", "P", "P", "P", "In", "In", "In", "In", "P", "P", "P", "P", "In", "In", "In", "In", "P", "P", "P", "P", "In", "In", "In", "In", "P", "P", "P", "P", "In", "In", "In", "In", "P", "P", "P", "P", "In", "P", "P", "P", "In", "In", "P", "In", "In", "In", "In", "P", "In", "P", "P", "In", "P", "P", "P", "P", "P", "In", "Ta", "Ta", "In", "Ta", "Ta", "Ta", "Ta", "Ta", "Ta", "Ta", "Ta", "Ta", "Ta", "Ta", "Ta", "Ta", "Ta", "Ta", "Ta", "B", "B", "B", "B", "B", "B", "B", "B", "B", "B", "Ta", "Ta", "Ta", "Ta", "Ta", "Ta", "Ta", "Ta", "Ta", "Ta", "Ta", "Ta", "Ta", "Ta", "Ta", "Ta", "Ta", "Ta", "Ta", "Ta", "B", "B", "B", "B", "B", "B", "B", "B", "B", "B", "Ta", "Ta", "Ta", "Ta", "Ta", "Ta", "Ta", "Ta", "Ta", "Ta", "Ta", "Ta", "Ta", "Ta", "Ta"], "cartesian_positions_angstrom": [[-6.319, -10.32, -14.589], [-10.484, -7.985, -14.52], [-6.289, -0.905, -14.513], [-2.104, -3.264, -14.513], [-6.311, -5.613, -14.488], [-8.47, -11.325, -13.882], [-4.261, -8.916, -13.89], [-4.241, -11.757, -13.892], [-8.486, -9.338, -13.872], [-4.268, -6.972, -13.84], [-4.247, -4.26, -13.835], [-4.241, -2.31, -13.843], [-8.406, -1.88, -13.8], [-8.466, -6.606, -13.808], [-8.447, -4.634, -13.8], [-2.21, -0.908, -13.154], [-2.254, -5.638, -13.139], [-6.419, -7.954, -13.058], [-10.612, -10.332, -13.053], [-6.357, -3.253, -13.031], [-5.064, -10.324, -12.158], [-7.727, -10.325, -11.93], [-4.895, -0.962, -11.942], [-4.968, -5.625, -11.868], [-9.074, -3.211, -11.861], [-9.196, -8.012, -11.854], [-3.627, -7.982, -11.773], [-3.496, -3.286, -11.794], [-7.683, -0.807, -11.754], [-7.772, -5.659, -11.754], [-1.921, -5.315, -10.737], [-9.71, -10.859, -10.576], [-11.77, -10.243, -10.416], [-2.121, -0.456, -10.32], [-6.294, -3.634, -9.995], [-6.214, -8.912, -9.681], [-4.572, -6.896, -9.605], [-8.102, -7.15, -9.602], [-4.256, -1.815, -9.486], [-8.332, -1.737, -9.414], [-2.098, -3.278, -9.09], [-10.539, -8.211, -9.112], [-6.226, -10.296, -7.4], [-6.319, -4.297, -7.393], [-4.154, 0.001, -7.358], [-10.382, -10.207, -7.344], [-12.467, -11.772, -7.338], [-8.25, -5.93, -7.307], [-4.342, -5.861, -7.258], [-2.102, -4.643, -7.064], [-6.262, -2.952, -5.218], [-2.087, -2.952, -5.218], [-6.262, -8.855, -5.218], [-10.436, -8.855, -5.218], [-8.349, -7.38, -5.218], [-4.174, -7.38, -5.218], [-4.174, -1.476, -5.218], [-8.349, -1.476, -5.218], [-4.174, 0.0, -3.131], [0.0, 0.0, -3.131], [-4.174, -5.904, -3.131], [-8.349, -5.904, -3.131], [-6.262, -4.428, -3.131], [-2.087, -4.428, -3.131], [-6.262, -10.331, -3.131], [-10.436, -10.331, -3.131], [-6.262, -8.855, -1.044], [-10.436, -8.855, -1.044], [-2.087, -2.952, -1.044], [-6.262, -2.952, -1.044], [-4.174, -1.476, -1.044], [-8.349, -1.476, -1.044], [-4.174, -7.38, -1.044], [-8.349, -7.38, -1.044], [-4.174, -5.904, 1.044], [-8.349, -5.904, 1.044], [0.0, 0.0, 1.044], [-4.174, 0.0, 1.044], [-6.262, -10.331, 1.044], [-10.436, -10.331, 1.044], [-2.087, -4.428, 1.044], [-6.262, -4.428, 1.044], [-2.087, -2.952, 3.131], [-6.262, -2.952, 3.131], [-10.436, -8.855, 3.131], [-6.262, -8.855, 3.131], [-4.174, -7.38, 3.131], [-8.349, -7.38, 3.131], [-8.349, -1.476, 3.131], [-4.174, -1.476, 3.131], [0.0, 0.0, 5.218], [-4.174, 0.0, 5.218], [-8.349, -5.904, 5.218], [-4.174, -5.904, 5.218], [-2.087, -4.428, 5.218], [-6.262, -4.428, 5.218], [-10.436, -10.331, 5.218], [-6.262, -10.331, 5.218], [-10.436, -8.845, 7.259], [-8.402, -1.478, 7.305], [-8.372, -7.401, 7.282], [-4.137, -1.479, 7.31], [-6.273, -8.841, 7.339], [-2.094, -3.046, 7.423], [-4.16, -7.415, 7.274], [-6.271, -2.879, 7.278], [-4.208, -11.577, 9.174], [-8.334, -11.597, 9.203], [-3.999, -6.125, 9.467], [-10.442, -10.184, 9.398], [-8.541, -6.148, 9.502], [-2.088, -4.458, 9.63], [-6.274, -10.134, 9.592], [-6.274, -4.635, 9.344], [-4.088, -7.456, 11.646], [-8.418, -0.558, 11.652], [-4.114, -0.651, 11.666], [-8.378, -7.594, 11.606], [-6.332, -3.893, 11.749], [-10.497, -9.316, 11.89], [-6.293, -6.329, 12.067], [-6.297, -11.027, 12.114], [-2.112, -4.031, 12.185], [-6.3, -1.579, 12.318], [-4.905, -8.78, 13.682], [-7.646, -8.776, 13.768], [-11.852, -11.134, 13.834], [-3.463, -6.371, 13.823], [-9.041, -11.14, 13.764], [-0.717, -1.68, 13.775], [-9.078, -6.373, 13.726], [-3.465, -1.672, 13.862], [-7.65, -4.044, 13.868], [-4.881, -4.038, 13.789], [-10.402, -8.75, 14.964], [-6.213, -6.403, 14.96], [-6.226, -11.14, 15.013], [-2.061, -4.031, 15.028], [-6.189, -1.674, 15.065], [-8.34, -0.691, 15.795], [-4.177, -3.033, 15.805], [-8.347, -5.422, 15.768], [-4.19, -7.768, 15.743], [-8.336, -10.114, 15.77], [-8.333, -2.664, 15.8], [-4.17, -5.05, 15.797], [-8.347, -7.389, 15.745], [-4.184, -9.745, 15.756], [-4.171, -0.313, 15.806], [-2.134, -1.686, 16.472], [-6.31, -4.053, 16.483], [-10.489, -6.408, 16.442], [-6.317, -8.759, 16.418], [-10.487, -11.093, 16.449], [-9.043, -4.044, 17.764], [-4.881, -6.407, 17.751], [-9.053, -8.755, 17.749], [-4.877, -11.113, 17.755], [-4.875, -1.676, 17.774], [-7.65, -1.675, 17.881], [-3.47, -4.043, 17.873], [-7.647, -6.404, 17.849], [-3.479, -8.759, 17.849], [-7.649, -11.116, 17.867], [-6.217, -4.043, 19.19], [-10.398, -6.4, 19.179], [-6.225, -8.755, 19.173], [-10.396, -11.121, 19.185], [-2.042, -1.682, 19.189], [-8.344, -3.059, 19.871], [-4.18, -5.415, 19.861], [-8.354, -7.758, 19.859], [-4.178, -10.122, 19.862], [-4.177, -0.686, 19.867], [-8.345, -5.038, 19.872], [-4.179, -7.392, 19.859], [-8.357, -9.741, 19.858], [-8.351, -0.305, 19.869], [-4.174, -2.677, 19.868], [-2.126, -4.048, 20.553], [-6.31, -6.402, 20.555], [-10.485, -8.755, 20.543], [-6.314, -11.117, 20.533], [-6.302, -1.682, 20.554], [-9.044, -6.4, 21.88], [-4.889, -8.747, 21.858], [-9.062, -11.12, 21.847], [-0.69, -1.693, 21.866], [-4.866, -4.046, 21.869], [-7.634, -4.048, 21.989], [-3.471, -6.406, 21.964], [-7.661, -8.751, 21.966], [-11.824, -11.123, 21.977], [-3.474, -1.684, 21.966]]}}], "notes_on_the_results": {"notes": ["in cells 1 and 2 the two interfaces together are rich in the semiconductor's anions, as the search could choose among a face's endings and add atoms; a real contact with fewer to draw on could have another barrier", "the search could add or remove atoms at the chemical potentials given, as if from a reservoir, and the interface energy includes what that gained; had the two crystals been their only source, with pure elements left over, the same cells would give 1.77 J/m², or less if those elements reacted in turn"]}, "run_times": ["structure search with the learned potential PET-MAD, 5 runs (193 to 210 atoms): 938 to 1,948 s each on 16 vCPUs (AMD EPYC).", "r²SCAN relaxation in our DFT code, 3 runs (193 to 199 atoms): 309 to 1,048 s each on 16 vCPUs (AMD EPYC).", "r²SCAN single point in our DFT code (199 atoms): 269 s on 60 vCPUs (AMD EPYC).", "r²SCAN single point in our DFT code (193 atoms): 212 s on 16 vCPUs (AMD EPYC).", "r²SCAN single point in our DFT code (194 atoms): 124 s on 60 vCPUs (AMD EPYC)."]}